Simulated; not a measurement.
{"formula": "La4ZnSi3", "space_group": "Pmm2", "property": "magnetic moments under pressure", "method": {"name": "r²SCAN, from cells of slightly less and more volume with the shape and atoms relaxed, at 0 K", "program": "dft", "known_error": "In our tests of r²SCAN on three strongly magnetic metals, the net moment's fall with pressure was within 12% of the measured one in two of them, but three times too small in YFe₂, and in 29 crystals whose d ln m/d ln V was 1 or more, another meta-GGA found no magnetic order in half, and typically differed by a factor of two in the rest."}, "notes": ["The remaining notes are on the crystal's structure and ground state.", "r²SCAN can give a metal moments that are too large, or that the real one lacks, and can choose the wrong order."], "caution": "The crystal's structure or ground state is in some doubt; see the notes after the results.", "values": {"log_moment_slope_with_log_volume": 0.41, "hydrostatic_bulk_modulus_GPa": 61.5}, "structure": {"cell": {"a": 4.088, "b": 4.508, "c": 11.492}, "sites": [["La", "1a", 0, 0, 0], ["La", "1b", 0, 0.5, 0.4945], ["La", "1c", 0.5, 0, 0.2822], ["La", "1d", 0.5, 0.5, 0.7835], ["Zn", "1a", 0, 0, 0.7007], ["Si", "1b", 0, 0.5, 0.2056], ["Si", "1c", 0.5, 0, 0.5717], ["Si", "1d", 0.5, 0.5, 0.0766]], "relaxed_in": "r²SCAN", "starting_structure": "a calculated one from the Alexandria database"}, "ground_state": {"method": "r²SCAN", "program": "dft", "energy_above_hull_meV_per_atom": 34, "magnetic_order": "antiferromagnetic", "kind_of_order_is_decided_in_this_method": false}, "notes_on_the_results": {"notes": ["With 2% less and more volume (steps of 0.02 in ln V), and the shape and atoms relaxed, in the same magnetic order, the pressure changes by +1.27 and −1.18 GPa, which is a bulk modulus of 61.5 GPa. Each 1% of volume changes a by 0.34%, b by 0.29% and c by 0.38%.", "The integral of the spin density's size, which is 0.29 μB per atom, changes by −0.97% when squeezed and by +0.69% when stretched, so d ln m/d ln V is 0.41.", "The remaining notes are on the crystal's structure and ground state.", "The magnetic order is undecided, since the lowest states are too close to rank with confidence."]}, "run_times": {"this_property": ["r²SCAN relaxation in a fixed cell, 6 runs (16 atoms, 252 k-points, spin-polarised): from 56 s (1 step) to 1.7 min (3 steps) on 16 vCPUs (AMD EPYC), summing to 8.5 min."]}}